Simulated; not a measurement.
{"formula": "CmIBr2", "space_group": "C2/m", "property": "band gap", "method": {"name": "HSE06, without phonons or spin–orbit coupling, but for the values that name the coupling", "program": "dft", "known_error": "We have no test on such magnets, and in our tests on four magnetic dioxides of actinides HSE06 missed the measured gap by 0.3 eV on average."}, "notes": ["That is with the moments along c, and is only an estimate, since a magnet's band edges may be other states in the two methods.", "Coordinates of k are in the reciprocal axes of the conventional cell.", "The remaining notes are on the crystal's structure and ground state.", "Nearly all the compounds of Cm from which the hull is built are copies of like elements' compounds, so a missing competing phase is likelier than usual.", "r²SCAN+rVV10 can choose the wrong magnetic order, or give one to a crystal that really has none."], "structure": {"cell": {"a": 7.24, "b": 13.173, "c": 6.9, "beta": 107.42}, "sites": [["Cm", "4g", 0, 0.168, 0], ["I", "4i", 0.2388, 0, 0.2726], ["Br", "8j", 0.2539, 0.1813, 0.7539]], "relaxed_in": "r²SCAN+rVV10", "starting_structure": "a guess, made by putting other elements into another crystal's structure, with its cell estimated from like compounds, by learned potentials and a fit to DFT's volumes"}, "values": {"band_gap_eV": 4.19, "gap_type": "indirect", "valence_top_at": "Γ", "conduction_bottom_at": "zone-boundary point k = (0, 1, 0)", "least_direct_gap_eV": 4.5, "least_direct_gap_at": "zone-boundary point k = (0, 1, 0)", "band_gap_with_spin_orbit_eV": 3.75}, "ground_state": {"method": "r²SCAN+rVV10", "program": "dft", "energy_above_hull_meV_per_atom": 41, "band_gap_eV": 3.09, "band_gap_with_spin_orbit_eV": 2.65, "magnetic_order": "antiferromagnetic"}, "notes_on_the_results": {"notes": ["The gap with spin–orbit coupling is HSE06's, less the 0.44 eV that the coupling takes from the gap in r²SCAN+rVV10 on this structure."]}, "run_times": {"this_property": ["HSE06 single point with band energies (8 atoms, 3×3×3 k-mesh, bands at 6 k-points, spin-polarised): 4.0 min on 16 vCPUs (Intel Xeon)."]}}